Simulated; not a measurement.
{"formula": "Mg3TeO6", "space_group": "R3", "property": "piezoelectric response", "method": {"name": "r²SCAN, from the Berry phases and stresses of strained cells, the Born charges and the vibrations at Γ, at 0 K", "program": "dft", "known_error": "In our tests of r²SCAN on three crystals like wurtzite, d₃₃ was 2 to 20% from the measured one, and a soft crystal's coefficients, or those whose electrons' and atoms' parts largely cancel, can be much further off."}, "notes": ["The coefficients are the independent ones of one domain, in Voigt's notation, with x along a and y in the plane of a and b. e is for a held strain, and d for a free crystal. Both change sign in the inverted crystal.", "The values leave out spin–orbit coupling.", "The remaining notes are on the crystal's structure and ground state.", "The gap in r²SCAN is typically 20 to 30% too narrow, by our tests."], "caution": "The crystal's structure or ground state is in some doubt; see the notes after the results.", "values": {"largest_longitudinal_e_C_per_m2": 0.46, "largest_longitudinal_d_pC_per_N": 2.0, "largest_shear_d_pC_per_N": 3.8, "size_of_hydrostatic_d_pC_per_N": 1.1, "largest_longitudinal_g_mV_m_per_N": 24.1, "largest_thickness_coupling_k2_percent": 0.9, "largest_shear_thickness_coupling_k2_percent": 1.4, "largest_clamped_film_e31f_C_per_m2": 0.35, "largest_harvesting_figure_GPa": 1.6, "e_C_per_m2": {"e11": 0.2, "e14": -0.06, "e15": 0.19, "e22": 0.09, "e31": -0.02, "e33": 0.46}, "d_pC_per_N": {"d11": 1.2, "d14": -1.1, "d15": 2.6, "d22": 0.7, "d31": -0.5, "d33": 2.0}, "elastic_constants_GPa": {"C11": 287, "C12": 107, "C13": 79.4, "C33": 263, "C44": 81.9, "C14": 13.1, "C15": 0.3}}, "structure": {"cell": {"a": 5.146, "c": 13.839}, "sites": [["Mg", "3a", 0, 0, 0], ["Mg", "3a", 0, 0, 0.2104], ["Mg", "3a", 0, 0, 0.4938], ["Te", "3a", 0, 0, 0.6991], ["O", "9b", 0.0352, 0.6983, 0.7698], ["O", "9b", 0.0451, 0.372, 0.2761]], "relaxed_in": "r²SCAN", "starting_structure": "a calculated one from the Open Quantum Materials Database"}, "ground_state": {"method": "r²SCAN", "program": "dft", "energy_above_hull_meV_per_atom": 10, "magnetic_order": "none"}, "notes_on_the_results": {"notes": ["The longitudinal e is largest in size along c, at +0.46 C/m². Of that, +0.02 comes from the electrons with the atoms held, and +0.44 from the atoms' shifts.", "A plate's most nearly longitudinal thickness vibration has a coupling k² of up to 0.9%, with the plate's normal along c. Along it, the static permittivity with the cell held is 10.4, and the stiffness against stretching is 263 GPa. A shear thickness vibration's k² is up to 1.4%, with the normal along (x, y, z) = (0.86, 0.40, 0.32). Its motion is along (x, y, z) = (−0.11, 0.72, −0.68), with an e of 0.29 C/m² in size and a stiffness at zero field of 79.5 GPa. The static permittivity along that normal is 8.5.", "In a film that its substrate holds in the plane, the transverse coefficient e₃₁,f, which is the charge on its faces for a stretch in the plane, is up to 0.35 C/m² in size, with the film's normal along (x, y, z) = (−0.31, 0.91, 0.27). With that normal, e₃₁,f is −0.35 C/m² for a stretch along (x, y, z) = (0.90, 0.37, −0.21), against −0.06 for one across that. Of the −0.35, −0.06 comes from the electrons with the atoms held, and −0.29 from the atoms' shifts, which follow the vibration at 454 cm⁻¹ (70% O and 23% Mg, by kinetic energy). The harvesting figure e₃₁,f²/ε is up to 1.6 GPa, with the normal along (x, y, z) = (−0.32, 0.92, 0.23), where the film's relative permittivity is 8.5.", "In size, the largest longitudinal d is 2.0 pC/N, along c. The largest voltage coefficient g of a plate with electrodes on its faces, which is d over the free crystal's permittivity, both along its normal, is 24.1 mV m/N, along (x, y, z) = (−0.30, 0.83, 0.46). The largest shear coefficient of any cut is 3.8 pC/N in size, with the field along (x, y, z) = (0.91, 0.38, 0.17), and the shear in a plane that contains the field. The hydrostatic coefficient, which is the polarisation that an equal pressure on all sides gives, is 1.1 pC/N in size. For a field along the polar axis, in whichever sense gives the larger result, the least of the three principal strain coefficients is −0.5 pC/N. That is no further from zero than its error of 0.8 pC/N, so its sign isn't settled.", "The remaining notes are on the crystal's structure and ground state.", "The crystal lies 10 meV per atom above another structure of this formula, one from the Materials Project in space group R-3."]}, "run_times": {"this_property": ["r²SCAN DFPT Γ-point phonons, permittivity and Born charges with their ground state (10 atoms, 98 k-points, further k-points of its own for the field's response): 26 s on 16 vCPUs (Intel Xeon).", "r²SCAN single point with Berry-phase polarisation, 5 runs (10 atoms, 5×5×5 k-mesh): 11 to 28 s each on 4 vCPUs (Intel Xeon), summing to 92 s.", "Together these used 13 vCPU-minutes."]}}